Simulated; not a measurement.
{"formula": "Cs4PbO3", "space_group": "P2_1", "property": "surface energy and band edges", "of": {"face": "(1 0 -1)", "terminations": ["Cs, with O at 0.26 Å, Cs at 0.50 Å and CsO at 0.77 Å beneath it as cut", "Cs, with Cs at 0.18 Å and 2 Cs at 1.29 Å beneath it as cut"]}, "method": {"name": "r²SCAN+rVV10 on a slab", "program": "dft"}, "notes": ["The cut breaks 11.6 Cs–O (2.74 to 3.41 Å) bonds per nm², for the two new faces together.", "The slab's two sides differ, so its energy and stress are their means, and any pair of numbers is in the order of the terminations.", "The slab is bare and stoichiometric. A learned potential (PET-OMat) chose its cut.", "The values leave out spin–orbit coupling.", "The remaining notes are on the crystal's structure and ground state.", "A real form can lie above another if it is made at high pressure or temperature. DFT can also misrank two forms, as r²SCAN puts rutile above anatase, and hcp Co above bcc.", "The gap in r²SCAN+rVV10 is typically 20 to 30% too narrow, by our tests."], "caution": "Some of these results are doubtful; see the notes after them.", "structure": {"cell": {"a": 11.53, "b": 7.187, "c": 11.812, "beta": 111.19}, "sites": [["Cs", "2a", 0.0377, -0.0214, 0.4272], ["Cs", "2a", 0.0085, 0.2105, 0.9087], ["Cs", "2a", 0.1613, 0.5, 0.396], ["Cs", "2a", 0.1887, 0.822, 0.8232], ["Cs", "2a", 0.3292, 0.5731, 0.1504], ["Cs", "2a", 0.364, 0.8721, 0.6179], ["Cs", "2a", 0.4543, 0.0783, 0.0822], ["Cs", "2a", 0.4725, 0.3713, 0.5994], ["Pb", "2a", 0.2124, 0.0764, 0.226], ["Pb", "2a", 0.2532, 0.3162, 0.7843], ["O", "2a", 0.1025, 0.1334, 0.67], ["O", "2a", 0.2081, 0.9503, 0.0564], ["O", "2a", 0.2501, 0.5318, 0.6543], ["O", "2a", 0.2483, 0.8206, 0.3301], ["O", "2a", 0.3932, 0.2072, 0.2946], ["O", "2a", 0.4212, 0.1654, 0.8018]], "relaxed_in": "r²SCAN+rVV10", "starting_structure": "a measured one from the Crystallography Open Database", "slab": {"atoms": 96, "thickness_A": 28.9, "surface_cell": {"a": 7.19, "b": 13.19, "gamma": 90.0}}}, "values": {"mean_surface_energy_J_per_m2": null, "ionisation_energy_eV": null, "electron_affinity_eV": null}, "ground_state": {"method": "r²SCAN+rVV10", "program": "dft", "energy_above_hull_meV_per_atom": 26, "magnetic_order": "none"}, "notes_on_the_results": {"notes": ["As cut, the slab has an electric field inside, from a polar cut or from charge that passes between its sides, and it wasn't relaxed. Another termination of this face needn't have one. Such a field tilts a slab's levels, and makes its energy depend on its thickness. So its figures are unreliable, and none is given as a value.", "The remaining notes are on the crystal's structure and ground state.", "The crystal's relaxation moved far from the starting structure.", "The crystal lies 26 meV per atom above another structure of this formula, one built by analogy with a form of Cs₄SnO₃, in space group P-1."], "on_the_method": {"known_error": "None applies, since it gives no value."}}, "run_times": {"this_property": ["The learned potential PET-OMat, first guess at the structure, which DFT may not use (32 atoms): 12 s on 4 vCPUs (AMD EPYC).", "The learned potential PET-OMat, screening and relaxations of candidate slabs, 3 runs (at most 128 atoms): from 82 s (1 face) to 12 min (15 faces) on 16 vCPUs, summing to 17 min.", "r²SCAN+rVV10 relaxation in a fixed cell, 8 runs (6 k-points, cell with vacuum): from 24 s (32 atoms, 5 steps) to 2.8 min (96 atoms, 8 steps) on 16 vCPUs, summing to 10 min.", "r²SCAN+rVV10 single point, 19 runs: from 8 s (32 atoms, 4 k-points, cell with vacuum) to 10 min (96 atoms, 40 k-points, cell with vacuum) on 16 vCPUs, summing to 21 min.", "r²SCAN+rVV10 single point with band energies, 6 runs: from 10 s (32 atoms, 12 k-points, bands at 1 k-point) to 4.3 min (96 atoms, 12 k-points, bands at 17 k-points, cell with vacuum) on 16 vCPUs, summing to 9.0 min.", "HSE06 single point with band energies (32 atoms, 12 k-points, bands at 5 k-points): 67 s on 32 vCPUs (AMD EPYC).", "HSE06 single point, 3 runs (32 atoms, 4 k-points, cell with vacuum): 44 to 67 s each on 16 vCPUs, summing to 2.9 min.", "Together these used 17 vCPU-hours.", "These runs were for 5 cuts of its faces together."]}}